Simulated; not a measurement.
{"formula": "BaPd3Ge", "space_group": "Imma", "property": "optical response and colour of a metal", "method": {"name": "r²SCAN", "program": "dft", "known_error": "In our tests on 21 metals, its reflectance near 633 nm missed the measured one by 4 percentage points in the median, but by 19 to 28 in copper, TiN and AuAl₂, and in an earlier test by 38 in VN."}, "notes": ["The spectrum is that of independent particles, without local fields or spin–orbit coupling. The free electrons' damping isn't calculated, but taken as 0.1 eV. The transitions between bands are smeared by 0.1 eV, and their lifetimes, which would smooth peaks and dips, are left out.", "A reflectance is a flat surface's at normal incidence, and the colour is that of its mirror reflection in daylight. They and ε are means over polarisations. The film is free-standing and has that mean ε, and the sunlight is AM1.5G. The sphere is far smaller than the wavelength, and a value for a range is a mean over photon energy.", "The lowest plasmon is taken as the first energy at which ε₁ rises through zero with an ε₂ under 2, or under 5 if that zero is sharp. The strongest peak of energy loss can lie far higher. Over 8 eV ε₁ often grazes zero, so the plasmon can be many eV wide, and another zero could have counted. Its energy hasn't been tested against measurement."], "structure": {"cell": {"a": 5.772, "b": 9.41, "c": 8.024}, "sites": [["Ba", "4e", 0, 0.25, 0.4452], ["Pd", "4e", 0, 0.25, 0.89], ["Pd", "8g", 0.25, 0.5345, 0.25], ["Ge", "4a", 0, 0, 0]], "relaxed_in": "r²SCAN", "starting_structure": "a calculated one from the Alexandria database"}, "values": {"unscreened_plasma_energy_of_free_electrons_eV": 3.46, "least_unscreened_plasma_energy_over_polarisations_eV": 3.33, "polarisation_of_plasmon_and_onset": "none, as they are those of the mean ε", "lowest_plasmon_eV": 10.88, "interband_onset_eV": null, "reflectance_percent": {"450 nm": 53, "550 nm": 50, "633 nm": 49, "650 nm": 50}, "permittivity_at_633_nm": {"ε1": 2.0, "ε2": 17}, "interband_ε2": {"0.5 eV": 27, "0.75 eV": 18, "1 eV": 19, "1.25 eV": 15, "1.5 eV": 15, "2 eV": 16, "3 eV": 9.7, "5 eV": 4.6}, "colour_CIELAB": {"L*": 76, "a*": 0, "b*": -3, "C*": 3}, "sunlight_absorbed_by_an_opaque_piece_percent": 48, "daylight_through_a_10_nm_film_percent": 27, "width_of_hyperbolic_range_eV": 0.0, "absorption_of_a_small_sphere_in_water_um2_per_um3": {"400 to 700 nm": 18, "700 to 1350 nm": 7.0}, "mean_interband_ε2_from_800_to_2500_nm": 18}, "ground_state": {"method": "r²SCAN", "program": "dft", "energy_above_hull_meV_per_atom": 28, "magnetic_order": "none"}, "notes_on_the_results": {"notes": ["The free electrons' plasma energy is 3.46 eV (3.4 along a, 3.6 along b and 3.3 along c). The mean ε₁ first rises through zero at 1.11 eV, but with an ε₂ of 17 that is too damped to count as a plasmon. The lowest zero that is sharp, or has little loss, is the plasmon at 10.88 eV.", "Up to 8 eV, the mean ε₂ of the transitions between bands has a local peak of 20 at 1.8 eV. It is already over 1 at 0.3 eV, the lowest energy that is looked at, so no onset is given. A clear window, in which it stays under 1 just above the plasmon, is looked for only where the plasmon lies under 5 eV.", "At 633 nm, by axis, ε is 3.3 + 14i along a, 6.4 + 17i along b and −3.8 + 19i along c. Depending on the polarisation, it reflects 45% along a, 46% along b and 57% along c, a contrast of 12 points.", "The absorption of a small sphere of it in water has no strong, clear peak between 0.5 and 5 eV, but rises to 76 μm² per μm³ by 5 eV. The sphere's plasmon needs ε₁ near −3.5 and a small ε₂.", "From 7.07 eV to 8 eV, the highest that is looked at, ε₁ is negative for one polarisation and positive for another, and that is the widest of several such stretches. But to count as hyperbolic it has to be larger in size than ε₂ in both, and no such range is 0.05 eV wide. Within that stretch it comes nearest at 7.40 eV, where ε is 0.38 + 3.4i along a, 0.24 + 3.5i along b and −0.36 + 3.5i along c.", "The remaining notes are on the crystal's structure and ground state.", "The crystal lies 28 meV per atom above another structure of this formula, one built by analogy with a form of BaPd₃P, in space group I4_1md."]}, "run_times": {"this_property": ["r²SCAN single point with independent-particle optics (10 atoms, 288 k-points, 144-point k-mesh for the optics, 181 bands, k·p interpolation between the k-points): 2.8 min on 4 vCPUs (AMD EPYC)."]}}